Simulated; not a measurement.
{"material": "amorphous Hf₄₄Y₃₆Ta₂₀ oxide", "family": "amorphous high-κ oxides", "design": {"base": "Hf", "second": "Y", "second_percent": 36, "third": "Ta", "third_percent": 20, "fourth": null, "fourth_percent": 0, "nitrogen": 0}, "nominal_atomic_percent": {"Hf": 15.07, "O": 65.75, "Ta": 6.85, "Y": 12.33}, "method": "One cell of this glass, which learned potentials quenched from the melt and DFT then relaxed. One cell's values scatter about the glass's. Springs kept the hot anions from pairing. So fast a quench leaves more disorder than a real glass has, and the composition may really crystallise or unmix. VASP then calculated the cells in r²SCAN+rVV10 at one k-point, without spin. A cell counts as relaxed if no force is over 0.15 eV/Å. A learned potential proposes how the ions follow a strain or a field, and directions in which it slides are pinned. That can leave one cell's modulus a fifth too high. The moduli are Voigt's averages, an upper bound. Neighbours are counted within 1.32 times the cation's usual distance to its three nearest anions, and their means are over the cations. The mean bond length averages each kind of bond's median. The formation energy is from the elements' crystals and molecules, whose runs had their own cutoff and k-meshes, with no correction. The electrons' responses are plain r²SCAN's. The spectrum is of independent electrons on a finer mesh, with the empty bands raised by HSE06's shift. Tauc's line is fitted where α is 30,000 to 200,000 per cm, and no gap is given where it ends well below the cells' lowest transitions. The index is at 633 nm, from ε∞ in a finite field, with that spectrum's dispersion.", "check_against_measurements": {"summary": "Against measurements on dense films and bulk glasses of oxides and oxynitrides, this method's mean error, and its root-mean-square error in a change, were: density 1% low and 5% (45 cases); Young's modulus 18% low and 21% (29 cases); index 1% high and 3% (34 cases); dielectric constant κ 3% low and 37% (76 cases); Tauc gap 13% low and 23% (31 cases, and 1 with no value). Over amorphous materials of all sorts, they were 1% high and 2% for 50 bond lengths, and 1% high and 13% for 53 coordination numbers. No formation energy or thermal conductivity was compared.", "properties": {"density": {"bar": "met", "least_change_taken_as_resolved": "12%"}, "Young's modulus": {"bar": "missed, with an error in a change of 21% (23% among films), against a bar of 11% and 64% for predicting no change", "least_change_taken_as_resolved": "26%"}, "refractive index": {"bar": "missed, with an error in a change of 4.1% among films, against a bar of 3.5% and 19% for predicting no change", "least_change_taken_as_resolved": "7%"}, "dielectric constant κ": {"bar": "missed, with an error in a change of 37% (45% among films), against a bar of 15% and 90% for predicting no change", "least_change_taken_as_resolved": "57%"}, "Tauc gap": {"bar": "missed, with an error in a change of 23%, against a bar of 9% and 39% for predicting no change", "least_change_taken_as_resolved": "26%"}, "mean bond length": {"bar": "missed, with an error in a change of 2.7% among films, against a bar of 2% and 22% for predicting no change", "least_change_taken_as_resolved": "4%"}, "mean coordination number": {"bar": "missed, with an error in a change of 13% (15% among films), against a bar of 10% and 69% for predicting no change", "least_change_taken_as_resolved": "17%"}}}, "atoms_in_the_cell": {"Hf": 15, "O": 64, "Ta": 7, "Y": 11}, "density_g_per_cm3": 7.985, "youngs_modulus_gpa": 141.929, "mean_coordination": 6.515, "mean_bond_length_angstrom": 2.168, "formation_energy_ev_per_atom": -3.654, "static_dielectric_constant": 19.48, "refractive_index": 2.079, "tauc_gap_ev": 5.127, "bulk_modulus_gpa": 124.329, "shear_modulus_gpa": 54.182, "electronic_dielectric_constant": 4.19, "hse06_gap_between_levels_at_gamma_ev": 5.169, "failures": [], "structure_from_the_learned_potential": {"cubic_cell_side_angstrom": 10.76, "positions_angstrom": {"Hf": [[1.664, 2.456, 3.827], [3.998, 3.837, 9.241], [7.72, 10.107, 7.946], [2.015, 6.456, 7.745], [1.827, 10.079, 5.409], [2.491, 6.074, 3.629], [0.178, 4.928, 5.63], [0.721, 9.235, 9.266], [2.793, 1.057, 0.15], [5.984, 6.817, 3.199], [5.311, 9.334, 0.915], [4.749, 8.027, 6.057], [8.493, 8.307, 0.59], [7.956, 6.117, 5.605], [10.142, 4.715, 1.87]], "O": [[4.226, 7.841, 2.042], [5.939, 8.958, 7.441], [5.668, 8.549, 4.346], [9.056, 9.334, 2.494], [9.003, 4.366, 5.286], [0.519, 5.393, 3.553], [1.423, 0.445, 7.053], [3.33, 10.208, 3.91], [8.692, 1.264, 8.108], [6.069, 0.51, 5.164], [2.543, 5.204, 9.278], [7.844, 6.367, 10.262], [7.596, 8.83, 9.465], [6.625, 5.131, 4.341], [3.163, 4.072, 3.918], [1.007, 8.292, 7.243], [8.509, 3.854, 8.686], [10.031, 6.847, 5.333], [0.879, 0.702, 4.076], [2.086, 8.11, 4.323], [4.332, 6.428, 4.522], [5.449, 5.141, 2.027], [8.257, 9.461, 6.075], [3.189, 1.519, 5.355], [1.101, 3.112, 5.688], [5.81, 2.759, 1.37], [2.387, 10.244, 9.581], [3.334, 1.719, 8.829], [0.905, 2.843, 8.338], [6.18, 6.308, 6.623], [6.693, 7.874, 1.599], [7.866, 7.345, 4.037], [1.77, 7.254, 1.998], [0.907, 9.617, 2.275], [8.289, 4.236, 2.152], [4.687, 8.424, 10.013], [0.797, 1.237, 0.328], [0.233, 5.416, 7.541], [9.81, 9.62, 8.094], [8.006, 1.225, 2.78], [8.134, 2.024, 0.101], [0.097, 2.86, 2.644], [10.155, 9.285, 10.713], [8.698, 7.042, 7.433], [2.038, 5.822, 5.727], [6.704, 3.168, 6.316], [3.171, 1.871, 2.476], [5.985, 3.264, 9.23], [10.648, 9.353, 5.056], [7.329, 10.118, 0.771], [3.59, 3.66, 7.22], [10.338, 4.27, 10.73], [1.33, 7.376, 9.606], [5.187, 0.477, 10.712], [2.888, 5.068, 1.727], [3.498, 3.038, 0.292], [3.514, 9.544, 6.524], [5.284, 2.793, 3.841], [3.32, 10.114, 1.198], [5.601, 0.062, 2.595], [6.246, 0.794, 8.076], [9.675, 6.722, 1.476], [3.907, 6.976, 7.604], [5.042, 5.487, 10.048]], "Ta": [[6.844, 1.152, 1.115], [4.153, 3.661, 2.122], [7.206, 2.534, 7.981], [2.148, 2.18, 7.21], [2.607, 8.969, 2.559], [9.899, 8.437, 6.541], [4.669, 0.944, 4.121]], "Y": [[7.415, 9.775, 3.964], [10.057, 2.315, 9.666], [6.898, 4.481, 0.299], [3.156, 6.641, 0.131], [4.395, 10.31, 8.491], [4.832, 4.482, 5.58], [9.637, 5.697, 9.192], [6.205, 7.129, 8.816], [10.468, 7.836, 3.241], [10.293, 0.512, 2.151], [7.576, 3.177, 3.978]]}}, "structure_relaxed_by_dft": {"cubic_cell_side_angstrom": 10.733, "positions_angstrom": {"Hf": [[1.667, 2.426, 3.824], [3.98, 3.827, 9.218], [7.699, 10.097, 7.925], [2.005, 6.44, 7.724], [1.795, 10.005, 5.427], [2.479, 6.054, 3.626], [0.177, 4.908, 5.626], [0.729, 9.249, 9.212], [2.817, 1.053, 0.164], [5.974, 6.799, 3.185], [5.291, 9.31, 0.917], [4.746, 8.002, 6.038], [8.469, 8.294, 0.578], [7.94, 6.086, 5.587], [10.126, 4.689, 1.876]], "O": [[4.22, 7.816, 2.05], [5.933, 8.944, 7.417], [5.662, 8.531, 4.331], [9.025, 9.301, 2.452], [8.985, 4.336, 5.264], [0.509, 5.383, 3.549], [1.406, 0.422, 7.063], [3.317, 10.165, 3.932], [8.685, 1.28, 8.077], [6.077, 0.526, 5.144], [2.524, 5.2, 9.263], [7.825, 6.364, 10.24], [7.578, 8.817, 9.439], [6.613, 5.116, 4.323], [3.148, 4.052, 3.906], [1.017, 8.303, 7.189], [8.476, 3.883, 8.702], [9.999, 6.813, 5.325], [0.886, 0.677, 4.09], [2.07, 8.069, 4.333], [4.321, 6.412, 4.51], [5.442, 5.134, 2.008], [8.225, 9.441, 6.055], [3.186, 1.536, 5.354], [1.085, 3.088, 5.671], [5.799, 2.756, 1.369], [2.41, 10.208, 9.578], [3.312, 1.723, 8.815], [0.893, 2.862, 8.301], [6.155, 6.295, 6.591], [6.681, 7.857, 1.595], [7.86, 7.324, 4.014], [1.759, 7.238, 1.999], [0.896, 9.584, 2.282], [8.27, 4.214, 2.144], [4.675, 8.395, 9.99], [0.806, 1.229, 0.322], [0.209, 5.419, 7.53], [9.776, 9.604, 8.067], [7.998, 1.209, 2.755], [8.106, 2.025, 0.071], [0.102, 2.836, 2.642], [10.136, 9.271, 10.664], [8.651, 7.027, 7.416], [2.038, 5.79, 5.721], [6.686, 3.184, 6.307], [3.179, 1.838, 2.473], [5.954, 3.244, 9.224], [10.59, 9.317, 5.021], [7.286, 10.093, 0.747], [3.571, 3.661, 7.203], [10.34, 4.246, 10.713], [1.291, 7.37, 9.556], [5.132, 0.486, 10.688], [2.885, 5.075, 1.727], [3.485, 3.043, 0.303], [3.509, 9.515, 6.515], [5.264, 2.792, 3.825], [3.312, 10.079, 1.213], [5.582, 0.066, 2.584], [6.234, 0.81, 8.069], [9.67, 6.689, 1.433], [3.899, 6.96, 7.592], [5.029, 5.471, 10.009]], "Ta": [[6.828, 1.155, 1.111], [4.149, 3.659, 2.119], [7.202, 2.549, 7.975], [2.144, 2.169, 7.186], [2.601, 8.941, 2.567], [9.852, 8.411, 6.522], [4.645, 0.939, 4.111]], "Y": [[7.404, 9.755, 3.941], [10.057, 2.312, 9.647], [6.899, 4.464, 0.271], [3.16, 6.642, 0.117], [4.392, 10.286, 8.474], [4.819, 4.474, 5.569], [9.661, 5.726, 9.232], [6.197, 7.108, 8.781], [10.432, 7.801, 3.224], [10.276, 0.5, 2.134], [7.557, 3.149, 3.975]]}}, "run_times": ["melt and quench on the learned potential PET-MAD-S 1.6 (with VASP's single points, to correct its pressure), 6 runs (96 to 102 atoms): 8,021 to 13,708 s each on 4 vCPUs (AMD EPYC).", "r²SCAN+rVV10 relaxation in VASP, 6 runs (96 to 102 atoms): 534 to 3,832 s each on 16 vCPUs (AMD EPYC).", "r²SCAN response to a field in VASP, 4 runs (96 to 102 atoms): 1,324 to 2,519 s each on 16 vCPUs (AMD EPYC, Intel Xeon).", "r²SCAN+rVV10 force constants in VASP, 4 runs (96 to 102 atoms): 577 to 818 s each on 16 vCPUs (AMD EPYC).", "r²SCAN+rVV10 elastic constants in VASP, 6 runs (96 to 102 atoms): 973 to 1,851 s each on 16 vCPUs (AMD EPYC).", "HSE06 levels in VASP, 4 runs (96 to 102 atoms): 271 to 591 s each on 16 vCPUs (AMD EPYC, Intel Xeon).", "r²SCAN optical spectrum in VASP, 4 runs (96 to 102 atoms): 630 to 1,066 s each on 16 vCPUs (AMD EPYC)."]}